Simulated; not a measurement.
{"formula": "Nb4C3S", "space_group": "P6_3/mmc", "property": "Bader charges", "method": {"name": "r²SCAN, with Bader's analysis of the density", "program": "our DFT code", "known_error": "In our tests on over 100 crystals, our DFT code's and VASP's mean charges of an element differed by 0.01 e in the median, and by about 0.3 e at most, in perchlorates, where our DFT code's match a calculation with all the electrons."}, "notes": ["Sites are numbered by element in the order of the structure's list, and are given only where an element's atoms differ by 0.05 e or more.", "A Bader charge is not an oxidation state: in a salt it's usually smaller, and in an alloy it also counts how the atoms share the space.", "Our own script averages the atoms' charges, and gives any maximum of the density on a bond between two like atoms of a non-metal or metalloid to those atoms.", "Electrons between the atoms, as in an electride, count as an atom's unless the density has a maximum there."], "values": {"mean_charges_e": {"Nb": 1.7, "C": -1.85, "S": -1.25}, "charges_of_unlike_sites_e": {"Nb1": 1.57, "Nb2": 1.83, "C1": -1.82, "C2": -1.87}, "mean_basin_volumes_Å3": {"Nb": 11.5, "C": 11.7, "S": 18.3}}, "structure": {"cell": {"a": 3.209, "c": 22.271}, "sites": [["Nb", "4e", 0, 0, 0.1679], ["Nb", "4f", "1/3", "2/3", 0.0597], ["C", "2a", 0, 0, 0], ["C", "4f", "1/3", "2/3", 0.6158], ["S", "2c", "1/3", "2/3", 0.25]], "relaxed_in": "r²SCAN", "starting_structure": "a calculated one from the Open Quantum Materials Database"}, "ground_state": {"method": "r²SCAN", "program": "our DFT code", "energy_above_hull_meV_per_atom": 36, "magnetic_order": "none"}, "run_times": {"this_property": ["Our DFT code, r²SCAN single point with Bader charges (16 atoms, 675 k-points): 26 s on 4 vCPUs (AMD EPYC)."]}}